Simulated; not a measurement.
{"formula": "La3YIr8", "space_group": "R3m", "property": "vacancy", "of": {"defect": "Y vacancy", "charge": 0}, "method": {"name": "r²SCAN supercell, relaxed in a fixed cell", "program": "dft", "known_error": "In 25 pure metals the vacancy's energy was 0.3 eV from the measured one on average and up to 1.1 eV off; no alloy or metallic compound was checked, and of magnetic compounds only two oxides, whose O vacancies were 0.3 and 0.9 eV too high."}, "notes": ["It is in a supercell of 48 atoms that repeats every 10.8 Å.", "In the compound the chemical potential of Y is at most its element's, and wherever it is lower, the vacancy costs less by as much.", "The values leave out spin–orbit coupling."], "caution": "Some of these results are doubtful; see the notes after them.", "structure": {"cell": {"a": 5.419, "c": 26.556}, "sites": [["La", "3a", 0, 0, 0], ["La", "3a", 0, 0, 0.125], ["La", "3a", 0, 0, 0.4999], ["Y", "3a", 0, 0, 0.625], ["Ir", "3a", 0, 0, 0.3122], ["Ir", "3a", 0, 0, 0.8124], ["Ir", "9b", 0.1663, 0.8337, 0.8971], ["Ir", "9b", 0.1673, 0.8327, 0.3945]], "relaxed_in": "r²SCAN", "starting_structure": "a calculated one from the Alexandria database"}, "values": {"formation_energy_with_its_atom_put_in_its_element_eV": 3.17, "the_same_with_no_atom_moved_eV": 4.36, "element_as": "hcp Y (space group P6_3/mmc, ferromagnetic in r²SCAN, unlike the real metal; the moments lower that metal by about 40 meV per Y atom)", "change_of_net_moment_muB": 0.0}, "ground_state": {"method": "r²SCAN", "program": "dft", "energy_above_hull_meV_per_atom": 15, "magnetic_order": "none"}, "notes_on_the_results": {"notes": ["The energy with no atom moved is rough, since it adds the gain by relaxing as found on the relaxation's coarser k-points.", "Relaxing moves the nearest atoms: 12 Ir by 0.09 Å outwards on average; 4 La by 0.42 Å inwards on average.", "The final run's finer k-points raised the vacancy's energy by 0.32 eV, which is included. A learned potential (PET-OMat) gave DFT its first guess, and found no other low minimum by pushing the atoms around this vacancy. From the undistorted crystal, DFT reached the same energy.", "The remaining notes are on the crystal's structure and ground state.", "Spin–orbit coupling takes the ground state's density of states at the Fermi level from 0.35 to 0.59 per eV per atom. So large a change may come from a sharp peak, and is then unreliable."]}, "run_times": {"this_property": ["The learned potential PET-OMat, relaxations of a supercell with a vacancy (47 atoms, 1 defect position): 23 s on 16 vCPUs (Intel Xeon).", "r²SCAN relaxation in a fixed cell, 3 runs (16 k-points): from 26 s (47 atoms, 4 steps) to 39 s (48 atoms, 4 steps) on 16 vCPUs (AMD EPYC), summing to 91 s.", "r²SCAN single point, 6 runs: from 17 s (12 atoms, 784 k-points) to 74 s (47 atoms, 196 k-points) on 16 vCPUs (AMD EPYC), summing to 3.3 min.", "r²SCAN single point, 2 runs: 9 s (12 atoms, 64 k-points) and 44 s (47 atoms, 16 k-points) on 4 vCPUs (Intel Xeon).", "Together these used 87 vCPU-minutes.", "Its runs, timed or not, include those on the perfect crystal, but not any shared ones behind its element's energy."]}}